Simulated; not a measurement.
{"formula": "C11H18Cl3N2NbO2", "space_group": "P-1", "property": "orbital make-up of the electronic states", "method": {"name": "r²SCAN+rVV10, with Löwdin's projections of the states", "program": "our DFT code", "known_error": "In our tests on 61 crystals, our DFT code and VASP agreed within 0.05 eV on a centre and 1 point on a share nine times in ten, but another choice of orbitals often changes a share by 10 to 60% of itself, and typically moves a centre by 0.1 eV, or by 0.3 for an early metal's d and 0.7 for a metal's p."}, "notes": ["Our DFT code projects the states on free atoms' orbitals, made orthogonal by Löwdin's method, and our own script averages over energy, so counts and shares are approximate.", "A shell's centre is the mean energy of the middle 80% of its filled states, over all its element's atoms, and its marks are the means around their 10% and 90% points. Its count includes its share of the bonds, so a formally empty shell has one too.", "What a shell has below the lowest energy that is counted, as in the 2s bands of N, O and F, is left out, so its count can be short.", "Energies are from the valence-band top, and states are counted down to −12 eV. A shell may have gaps between its marks, so its centre is a mean and needn't be a level. Weight in a distant band can pull a mark far out, and the centre too.", "The shares of the highest filled and the lowest empty state are means over any states that are degenerate with them. Those within 0.3 eV can differ, since a flatter band nearby can outweigh that state.", "The rest of the states lies in shells that aren't named, such as most elements' outer s, or in no orbital, as between the atoms. Most metals' empty p shells aren't projected on, so their neighbours' counts and shares take in part of that weight."], "caution": "The crystal's structure or ground state is in some doubt; see the notes after the results.", "structure": {"cell": {"a": 7.463, "b": 10.378, "c": 11.17, "alpha": 65.11, "beta": 80.12, "gamma": 84.08}, "sites": [["N", "2i", 0.0749, 0.2308, 0.4193], ["N", "2i", 0.1612, 0.2159, 0.3129], ["H", "2i", 0.0355, 0.9444, 0.4094], ["H", "2i", 0.0647, 0.4711, 0.2004], ["H", "2i", 0.1232, 0.1533, 0.6178], ["H", "2i", 0.1278, 0.3157, 0.8166], ["H", "2i", 0.1617, 0.7392, 0.3864], ["H", "2i", 0.2012, 0.0423, 0.5329], ["H", "2i", 0.1803, 0.6917, 0.8568], ["H", "2i", 0.1791, 0.7899, 0.0288], ["H", "2i", 0.2494, 0.8721, 0.7846], ["H", "2i", 0.329, 0.637, 0.0524], ["H", "2i", 0.343, 0.3143, 0.6205], ["H", "2i", 0.3564, 0.5289, 0.4059], ["H", "2i", 0.3542, 0.6155, 0.7019], ["H", "2i", 0.3598, 0.8484, 0.1522], ["H", "2i", 0.3949, 0.8006, 0.6007], ["H", "2i", 0.406, 0.1172, 0.9104], ["H", "2i", 0.4179, 0.3244, 0.3619], ["H", "2i", 0.4787, 0.2964, 0.8356], ["Nb", "2i", 0.3072, 0.186, 0.1828], ["C", "2i", 0.0255, 0.5274, 0.7131], ["C", "2i", 0.0338, 0.6477, 0.5917], ["C", "2i", 0.0906, 0.1131, 0.5485], ["C", "2i", 0.1351, 0.4081, 0.722], ["C", "2i", 0.1528, 0.6467, 0.4805], ["C", "2i", 0.2554, 0.407, 0.6124], ["C", "2i", 0.2627, 0.5271, 0.4922], ["C", "2i", 0.2832, 0.7628, 0.8504], ["C", "2i", 0.3024, 0.7482, 0.9869], ["C", "2i", 0.4453, 0.702, 0.6752], ["C", "2i", 0.4839, 0.8143, 0.1048], ["O", "2i", 0.4546, 0.8297, 0.9752], ["O", "2i", 0.4575, 0.7215, 0.794], ["Cl", "2i", 0.1147, 0.0617, 0.1178], ["Cl", "2i", 0.2574, 0.4091, 0.0028], ["Cl", "2i", 0.4461, 0.9663, 0.3286]], "relaxed_in": "r²SCAN+rVV10", "starting_structure": "a measured one from the Crystallography Open Database"}, "values": {"filled_shells": {"N 2p": {"electrons_per_atom": 3.1, "centre_eV": -5.05, "lower_mark_eV": -8.5, "upper_mark_eV": -0.9}, "H 1s": {"electrons_per_atom": 0.6, "centre_eV": -6.22, "lower_mark_eV": -9.8, "upper_mark_eV": -3.6}, "Nb 4d": {"electrons_per_atom": 3.2, "centre_eV": -3.97, "lower_mark_eV": -8.0, "upper_mark_eV": -0.4}, "C 2p": {"electrons_per_atom": 2.9, "centre_eV": -5.9, "lower_mark_eV": -9.4, "upper_mark_eV": -2.3}, "O 2p": {"electrons_per_atom": 4.2, "centre_eV": -6.03, "lower_mark_eV": -9.2, "upper_mark_eV": -2.6}, "Cl 3p": {"electrons_per_atom": 5.5, "centre_eV": -3.26, "lower_mark_eV": -4.6, "upper_mark_eV": -2.2}}, "shares_within_0.3_eV_of_the_valence_band_top_percent": {"N 2p": 34, "C 2p": 31, "Nb 4d": 24, "Cl 3p": 6, "H 1s": 3, "O 2p": 1, "the rest": 2}, "shares_within_0.3_eV_of_the_conduction_band_bottom_percent": {"Nb 4d": 75, "Cl 3p": 18, "O 2p": 3, "H 1s": 1, "C 2p": 1, "the rest": 3}, "shares_of_the_highest_filled_state_percent": {"C 2p": 33, "N 2p": 32, "Nb 4d": 24, "Cl 3p": 5, "H 1s": 3, "the rest": 2}, "shares_of_the_lowest_empty_state_percent": {"Nb 4d": 75, "Cl 3p": 17, "O 2p": 2, "H 1s": 1, "C 2p": 1, "the rest": 4}}, "ground_state": {"method": "r²SCAN+rVV10", "program": "our DFT code", "energy_above_hull_meV_per_atom": 244, "magnetic_order": "none"}, "notes_on_the_results": {"notes": ["The remaining notes are on the crystal's structure and ground state.", "In our tests on crystals of molecules, so narrow a gap in r²SCAN+rVV10 was typically 25 to 40% narrower than HSE06's."]}, "run_times": {"this_property": ["Our DFT code, r²SCAN+rVV10 single point with density of states (74 atoms, 36 k-points, 288-point k-mesh for the density of states): 5.6 min on 16 vCPUs (Intel Xeon)."]}}